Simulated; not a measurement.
{"formula": "LaSb5O12", "space_group": "R-3m", "property": "effective masses", "method": {"name": "r²SCAN without spin–orbit coupling or phonons, as the bare bands' conductivity masses, averaged over each edge's carriers at 300 K", "program": "The DFT code and BoltzTraP2 26.3.1", "known_error": "In our tests against HSE06 with spin–orbit coupling, r²SCAN's mean masses were 8% off for the electrons of 12 semiconductors and 13% off for the holes of nine, which were mostly too light."}, "notes": ["A carrier's mass is the harmonic mean over directions.", "The distance to the next band is the least at one k-point, among the states within 0.1 eV of the edge.", "Coordinates of k are in the reciprocal axes of the conventional cell.", "The remaining notes are on the crystal's structure and ground state.", "The gap in r²SCAN is typically 20 to 30% too narrow, by our tests."], "structure": {"cell": {"a": 7.307, "c": 16.551}, "sites": [["La", "3a", 0, 0, 0], ["Sb", "6c", 0, 0, 0.3476], ["Sb", "9d", 0.5, 0, 0.5], ["O", "18h", 0.1247, 0.8753, 0.1338], ["O", "18h", 0.1317, 0.8683, 0.7167]], "relaxed_in": "r²SCAN", "starting_structure": "a measured one from the Crystallography Open Database"}, "values": {"electron_mass_mₑ": 1.5, "electron_masses_by_direction_mₑ": {"in the ab plane": 1.4, "along c": 1.8}, "electron_density_of_states_mass_mₑ": 4.2, "effective_density_of_conduction_states_at_300_K_per_cm3": 2.2e+20, "conduction_bottom_at": "zone-boundary point k = (0.5, 0, 0.5)", "distance_to_the_next_conduction_band_eV": 0.91, "hole_mass_mₑ": 2.2, "hole_masses_by_direction_mₑ": {"in the ab plane": 1.7, "along c": 6.6}, "hole_density_of_states_mass_mₑ": 8.3, "effective_density_of_valence_states_at_300_K_per_cm3": 6e+20, "valence_top_at": "zone-boundary point k = (0, 0.5, 1)", "distance_to_the_next_valence_band_eV": 0.06}, "ground_state": {"method": "r²SCAN", "program": "dft", "energy_above_hull_meV_per_atom": 0, "magnetic_order": "none"}, "run_times": {"this_property": ["r²SCAN single point with band energies (18 atoms, 50 k-points, bands at 32 k-points): 22 s on 4 vCPUs (Intel Xeon).", "r²SCAN single point with band energies, 4 runs (18 atoms, 50 k-points): from 15 s (bands at 197 k-points) to 23 s (bands at 320 k-points) on 16 vCPUs (AMD EPYC), summing to 76 s.", "BoltzTraP2, band interpolation and Boltzmann transport (18 atoms, 5 bands, 448 irreducible k-points): 6 s on 4 vCPUs (Intel Xeon).", "Together these used 22 vCPU-minutes."]}}